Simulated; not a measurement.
{"material": "amorphous HfO₂", "defect": "Gd in place of Hf", "method": "These results are calculated by density functional theory, in the hybrid HSE06 unless a key names another functional. The film is modelled by 6 periodic cells, with no surface, which were chosen from 12 for a low energy and a wide gap. First the learned potential PET-MAD-S 1.6 quenched them from the melt at about 70 K/ps, with springs to keep hot anions from pairing. r²SCAN then aged each by keeping whichever of over 100 local disturbances lowered it, and r²SCAN+rVV10 relaxed it to zero stress. Plain r²SCAN then relaxed its atoms once more. Each site is a random Hf atom of a cell. The film only relaxes about the defect, and isn't melted or annealed with it, so an impurity that was there during growth may be bonded otherwise. Our plane-wave PAW DFT code relaxed each charge at fixed volume and spin, first in r²SCAN (500 eV) from distorted starts and from the neighbouring charges' structures, and then in HSE06 (450 eV) from the best of those, at Γ. Spin–orbit coupling and zero-point motion are left out. Charged cells have Kumagai and Oba's correction, and vertical levels that of Gake et al., both in our own code, with the film's dielectric constants from perturbation theory in r²SCAN, at Γ in one to three of its cells.", "known_error": "In our tests, mostly on vacancies, H and main-group guests in oxides and nitrides, a site's thermodynamic level in HSE06 moved by 0.05 eV in VASP at the same structures (root mean square), by 0.2 in a cell four times as large, and by 0.2 with 60% more starts, which moved a mean of six sites by 0.1. Most hardly moved, and a few by 1 eV or more. Those starts moved HSE06's vertical levels by 0.4 eV, and formation energies in both HSE06 and r²SCAN by 0.2, apart from two sites in Si₃N₄. Where we compared them, HSE06's gaps of such cells lay from about 1.5 eV under measured ones (SiO₂ and AlN) to about 1 over (Nb₂O₅), so whether a level near an edge is in a real film's gap isn't settled.", "check_against_measurements": "In HSE06, eleven vertical levels in amorphous oxides were 0.9 eV from measured absorption, photoemission and detrapping energies (root mean square), which misses our bar of 0.6, though an absorption also has the attraction that these leave out. The error in a change was 1.2 eV, against 2.1 for predicting none. HSE06's thermodynamic levels in two silicate glasses failed against redox potentials in melts: under 80% of pairs were in order, and changes were worse than predicting none. A melt compensates each charge and these cells don't, and the errors follow the defect's charge, by about 1 eV for each unit.", "warnings": ["Where a relaxed state has an unpaired hole on the film's anions, its spin was only tried parallel to the 4f shell's."], "definitions": "A level is the Fermi level at which two relaxed charges are equal in energy, whatever barrier lies between them. A vertical level keeps the atoms of its first charge, and has no attraction between electron and hole. Each method's edges are its own highest filled and lowest empty levels of the same cell with nothing added. They can be tail states, and they and the film's own traps can lie on the miscoordinated atoms that a fast quench leaves. U is the level at which a charge gains an electron less that at which it loses one. It is given only at sites where every carrier is on or beside the defect, and the spin on the Gd changes in both steps with no bond between anions made or broken, so its mean needn't be the difference of the mean levels. A carrier counts as spread if under about half of it lies in a sphere of 15 atoms' volume. So small a cell can't hold a shallow, hydrogen-like state. A state with no unpaired electron is spin-restricted. Each method has its own state of each charge, which is the lowest that it found, except that one with a spread carrier has to be 0.7 eV lower to count, and one with a carrier trapped elsewhere 0.5 eV. Charges that weren't tried can be lower, as the film itself can trap further carriers. A bond is any contact within 0.45 Å of the covalent radii's sum that no third atom bridges at over 80°. Formation energies have the Fermi level at the method's own valence edge, and exchange atoms with hcp Gd and hcp Hf. They leave out what the glass itself gained, where undoing the defect shows a gain. If the Gd held all the change, its formal valence would be the charge plus 4. An atom's spin or share is that in its Voronoi cell.", "charges_tried": ["0", "−1"], "site": "1 of 6", "place_angstrom": [7.63, 8.93, 0.02], "bonds_of_the_Hf_that_was_there_in_r2scan": "O at 2.06, O at 2.09, O at 2.10, O at 2.11, O at 2.19, O at 2.20, O at 2.36, O at 2.53 Å", "the_host_cells_atoms_by_number_of_bonds_in_r2scan": {"Hf": {"6": 14, "7": 14, "8": 8}, "O": {"2": 1, "3": 41, "4": 29, "5": 1}}, "structure_before_relaxing_made_from_the_r2scan_host": {"lattice_angstrom": [[10.566, 0.143, -0.157], [0.142, 10.863, -0.103], [-0.16, -0.101, 11.085]], "positions_angstrom": {"Hf1": [2.83, 9.88, 4.2], "Hf2": [1.1, 7.46, 5.82], "Hf3": [1.39, 3.92, 6.67], "Hf4": [3.85, 0.9, 6.82], "Hf5": [0.51, 0.97, 2.54], "Hf6": [5.43, 5.91, 0.82], "Hf7": [6.88, 2.79, 9.57], "Hf8": [0.2, 3.37, 9.79], "Hf9": [7.76, 5.95, 9.0], "Hf10": [4.7, 8.28, 9.58], "Hf11": [6.27, 1.46, 5.02], "Hf12": [2.4, 4.17, 1.29], "Hf13": [4.3, 10.54, 1.34], "Hf14": [9.91, 8.02, 3.05], "Hf15": [9.15, 10.54, 5.29], "Hf16": [3.37, 2.3, 9.87], "Hf17": [4.66, 7.24, 6.59], "Hf18": [7.89, 0.35, 2.36], "Hf19": [9.37, 0.56, 10.02], "Hf20": [6.86, 10.21, 8.13], "Hf21": [10.09, 8.23, 8.78], "Hf22": [8.76, 3.55, 6.16], "Hf23": [6.33, 8.5, 3.11], "Hf24": [0.06, 4.59, 3.46], "Hf25": [2.98, 2.38, 4.25], "Hf26": [1.3, 10.69, 7.79], "Hf27": [5.25, 2.62, 1.64], "Hf28": [8.43, 3.65, 1.19], "Hf29": [0.07, 6.25, 0.44], "Hf30": [7.87, 7.48, 5.91], "Hf31": [2.57, 5.91, 9.0], "Hf32": [5.49, 4.24, 6.86], "Hf33": [1.37, 9.25, 11.39], "Hf34": [6.95, 5.21, 3.91], "Hf35": [3.57, 5.76, 3.68], "O36": [3.37, 9.23, 10.92], "O37": [9.57, 8.49, 5.09], "O38": [4.22, 0.54, 4.81], "O39": [8.63, 4.25, 3.15], "O40": [2.27, 2.12, 6.36], "O41": [9.65, 5.28, 9.69], "O42": [1.65, 5.54, 2.61], "O43": [7.63, 1.1, 8.89], "O44": [7.4, 4.0, 7.93], "O45": [3.64, 5.94, 1.58], "O46": [0.39, 12.24, 8.94], "O47": [6.81, 3.52, 5.24], "O48": [5.11, 5.43, 5.17], "O49": [10.19, 3.73, 7.6], "O50": [8.99, 2.66, 10.37], "O51": [10.46, 3.65, 5.08], "O52": [4.62, 2.68, 5.79], "O53": [3.1, 7.26, 5.18], "O54": [4.35, 1.15, 11.2], "O55": [5.33, 8.9, 7.7], "O56": [0.48, 11.11, 0.58], "O57": [2.15, -0.59, 2.12], "O58": [1.9, 2.61, -0.04], "O59": [2.14, 3.74, 8.69], "O60": [1.23, 8.68, 4.12], "O61": [7.28, 10.46, 4.15], "O62": [7.04, 4.73, 10.56], "O63": [3.84, 1.41, 2.5], "O64": [6.16, 7.8, 1.01], "O65": [2.97, 0.69, 8.67], "O66": [1.38, 2.88, 2.81], "O67": [6.01, 9.84, 10.01], "O68": [10.43, 4.32, 0.96], "O69": [8.49, 10.78, 0.35], "O70": [8.93, 7.05, 7.67], "O71": [0.64, 8.7, 7.35], "O72": [0.51, 8.13, 1.46], "O73": [8.61, 9.6, 9.19], "O74": [5.5, 6.5, 3.01], "O75": [8.98, 7.48, 10.52], "O76": [10.68, 6.4, 4.44], "O77": [6.57, 1.85, 3.04], "O78": [4.28, 3.85, 0.23], "O79": [2.4, 4.37, 4.91], "O80": [1.57, 5.08, 10.73], "O81": [3.95, 5.31, 7.51], "O82": [3.97, 3.81, 2.96], "O83": [7.83, 7.12, 3.82], "O84": [8.25, 5.44, 5.61], "O85": [5.99, 8.08, 5.23], "O86": [9.84, 10.76, 3.3], "O87": [0.06, 11.17, 6.43], "O88": [6.11, -0.6, 1.78], "O89": [9.62, 6.34, 2.04], "O90": [6.39, 6.3, 7.3], "O91": [4.21, 6.37, 10.19], "O92": [3.28, 7.69, 8.19], "O93": [6.61, 7.43, 9.67], "O94": [6.91, 2.36, 0.45], "O95": [5.85, 0.65, 6.95], "O96": [9.22, 1.97, 2.02], "O97": [1.09, 7.4, 10.07], "O98": [8.2, 1.56, 5.74], "O99": [6.47, 4.42, 1.95], "O100": [8.0, 9.49, 6.66], "O101": [0.52, 9.84, 9.56], "O102": [8.29, 8.94, 2.13], "O103": [1.32, 5.94, 7.26], "O104": [1.69, 0.76, 4.18], "O105": [2.78, 10.13, 6.31], "O106": [4.37, 9.18, 3.05], "O107": [5.03, 2.86, 8.65], "Gd108": [7.63, 8.93, 0.02]}}, "gap_in_hse06_ev": 5.63, "gap_in_r2scan_ev": 4.49, "levels": [{"charges": "0/−1", "above_valence_edge_in_hse06_ev": 1.49, "below_conduction_edge_in_hse06_ev": 4.15, "above_valence_edge_in_r2scan_ev": 0.84, "notes_on_hse06": ["Here a carrier lies mainly on the film's atoms beyond the defect's first neighbours at charge 0, in a trap that the film has anyway or that the defect made."]}], "states_in_hse06": [{"charge": "0", "unpaired_electrons": 8, "carriers": "some trapped elsewhere in the film", "lowest_of_the_charges_tried_at_fermi_levels": "below 1.49 eV", "formation_energy_in_r2scan_ev": 2.56, "bonds_of_the_added_Gd": "O at 2.22, O at 2.25, O at 2.26, O at 2.33, O at 2.33, O at 2.41, O at 2.48, O at 2.51 Å", "atoms_with_most_spin": [{"atom": "Gd108", "spin": 6.97}, {"atom": "O74", "spin": 0.72, "from_the_added_atom_angstrom": 4.5, "bonds": "Hf at 2.10, Hf at 2.19, Hf at 2.22 Å"}, {"atom": "O64", "spin": 0.11, "from_the_added_atom_angstrom": 2.3, "bonds": "Hf at 2.00, Hf at 2.13, Gd at 2.33 Å"}], "other_minima": [{"uncorrected_energy_over_this_in_hse06_ev": 0.7, "unpaired_electrons": 8, "carriers": "on or beside the defect"}], "unpaired_electrons_tried_in_either_method": [8], "starts": {"HSE06": 4, "r²SCAN": 8}, "largest_force_ev_per_angstrom": 0.022, "relaxed_positions_of_atoms_that_moved_over_0.15_angstrom": {"Hf6": [5.52, 5.88, 0.49], "Hf23": [6.35, 8.59, 3.23], "O45": [3.86, 5.89, 1.65], "O64": [6.18, 7.54, 1.39], "O74": [5.39, 6.62, 3.35], "O75": [8.94, 7.3, 10.33], "O91": [3.96, 6.42, 10.22], "O93": [6.32, 7.09, 9.91], "O102": [8.32, 9.04, 2.35]}}, {"charge": "−1", "unpaired_electrons": 7, "carriers": "on or beside the defect", "lowest_of_the_charges_tried_at_fermi_levels": "above 1.49 eV", "formation_energy_in_r2scan_ev": 3.4, "correction_included_in_hse06_ev": 0.11, "bonds_of_the_added_Gd": "O at 2.21, O at 2.25, O at 2.26, O at 2.27, O at 2.33, O at 2.35, O at 2.46, O at 2.61 Å", "atoms_with_most_spin": [{"atom": "Gd108", "spin": 6.97}], "unpaired_electrons_tried_in_either_method": [7], "starts": {"HSE06": 1, "r²SCAN": 10}, "largest_force_ev_per_angstrom": 0.033, "relaxed_positions_of_atoms_that_moved_over_0.15_angstrom": {"O64": [5.98, 7.83, 1.1], "O69": [8.57, 10.9, 0.4], "O75": [9.01, 7.34, 10.33], "O93": [6.49, 7.27, 9.71], "O102": [8.27, 9.01, 2.32]}}]}